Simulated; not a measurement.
{"formula": "KNp2Cl8", "space_group": "P-1", "property": "magnetic ground state among collinear orders", "method": {"name": "r²SCAN+rVV10", "program": "dft", "known_error": "On compounds of Ce, Yb and the actinides in our tests, it told rightly whether a magnet has a net moment or is an antiferromagnet in 29 of 41, and gave moments to 30 of 43 that have no magnetic order."}, "notes": ["The moments are spins alone, and a site's is that within a sphere whose radius is about 0.4 of its atom's shortest bond.", "The values with spin–orbit coupling rest on a further run, with no atom moved and the spins started along c. All the others leave it out. A small change in an actinide's spin doesn't show that the coupling matters little.", "The polarisation is averaged over about 0.1 eV.", "A partly filled 5f shell has several states in r²SCAN, and a calculation can end in one that is up to 0.1 eV per atom above the lowest, with another gap and another ranking of the magnetic orders. An order of the 5f electrons can distort a crystal far more here than it really does: in our tests it strained a cubic one by 3.5%.", "The moments on neptunium are the spins alone, without the orbital moment, which opposes the spin and is usually as large or larger. The real moments on neptunium, and their order, may be quite different, or they may vanish.", "r²SCAN+rVV10 can give a metal moments that are too large, or that the real one lacks, and can choose the wrong order."], "caution": "Some of these results are doubtful; see the notes after them.", "structure": {"cell": {"a": 5.405, "b": 7.229, "c": 7.787, "alpha": 111.81, "beta": 94.48, "gamma": 97.23}, "sites": [["K", "1a", 0, 0, 0], ["Np", "2i", 0.4912, 0.6739, 0.3151], ["Cl", "2i", 0.0064, 0.7103, 0.2235], ["Cl", "2i", 0.2164, 0.3791, 0.4066], ["Cl", "2i", 0.3604, 0.9324, 0.6475], ["Cl", "2i", 0.4624, 0.6969, 0.9522]], "relaxed_in": "r²SCAN+rVV10", "starting_structure": "a calculated one from the Alexandria database"}, "values": {"magnetic_order": "ferromagnetic", "kind_of_order_is_decided_in_this_method": false, "net_moment_μB_per_formula_unit": 7.0, "magnetisation_T": 0.29, "site_moments_μB": {"Np": 3.31}, "spin_polarisation_at_fermi_level_percent": 100, "whole_band_gap_of_the_insulating_spin_eV": 3.48, "with_spin_orbit": {"sizes_of_spin_moments_μB": {"Np": 3.16}, "net_spin_moment_μB_per_formula_unit": 6.74}, "without_it_on_the_same_k_points": {"sizes_of_spin_moments_μB": {"Np": 3.31}, "net_spin_moment_μB_per_formula_unit": 7.0}, "list_of_orders_from_another_structure_or_filling": [{"order": "spins opposed in all of the Np–Np pairs at 4.51 Å, half at 4.58 Å and all at 5.36 Å", "energy_meV_per_magnetic_atom": -19.7}, {"order": "spins opposed in none of the Np–Np pairs at 4.51 Å, half at 4.58 Å and none at 5.36 Å", "energy_meV_per_magnetic_atom": -8.5}, {"order": "spins opposed in none of the Np–Np pairs at 4.51 Å, all at 4.58 Å and all at 5.36 Å", "energy_meV_per_magnetic_atom": -2.1}, {"order": "spins opposed in all of the Np–Np pairs at 4.51 Å, all at 4.58 Å and all at 5.36 Å", "energy_meV_per_magnetic_atom": -1.7}, {"order": "parallel spins", "energy_meV_per_magnetic_atom": 0}]}, "ground_state": {"method": "r²SCAN+rVV10", "program": "dft", "energy_above_hull_meV_per_atom": 2}, "notes_on_the_results": {"notes": ["By their coarse meshes of k-points, the list's energies can be several meV off.", "The runs in the list of orders had another structure, spin state or filling of the orbitals than the ground state, so their energies don't measure the coupling of its spins.", "The crystal's relaxation began in space group C2/m with 11 atoms in the primitive cell, and didn't keep that symmetry.", "The magnetic order is undecided, since the lowest states are too close to rank with confidence. One of them has opposed spins and no net moment, and the values are for another. The pairs that Cl bridges at over 140° are Np–Cl–Np at 5.40 Å (145°).", "This is the lowest state found from 12 collinear starts. The list's distances and energies, per Np, are from rougher runs with fewer k-points, on the structure to which parallel spins first relaxed. With the two compared states relaxed and with the full k-points, the best other state (spins opposed in none of the pairs at 4.51 Å, half at 4.58 Å and none at 5.36 Å) lies 0.5 meV per Np higher. The list leaves out further states, from +1.6 up.", "Parallel spins gain 34 meV per Np by a distortion that changes the crystal's symmetry, to which an opposed order led, and the comparison allows for that. Much of that gain may come from another filling of the f orbitals, and not from the atoms' moves.", "The ground state's Fermi level lies about 0.2 eV above a gap of about 0.4 eV, with 1 electron between them for every 11 atoms, and about 0.2 eV below a gap of about 1.0 eV, with 1 hole between them for every 11 atoms. It is a half-metal, with its gap in the minority spin. r²SCAN puts the filled 5f levels of neptunium too high and the empty ones too low, which can close a gap, and then makes its magnetic order and spin polarisation unreliable. Such salts are usually insulators, so the real crystal may well have a gap."]}}